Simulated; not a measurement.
{"material": "amorphous Si₅₁Ca₃₉B₁₀ oxynitride with 18% N", "nominal_atomic_percent": {"B": 4.11, "Ca": 16.04, "N": 10.6, "O": 48.27, "Si": 20.98}, "how_its_cells_were_made": "The learned potential PET-MAD-S 1.6 cooled 6 melts of about 97 atoms (starting temperature 4100 to 4500 K) at 110 to 120 K/ps, with its pressure corrected to DFT's, to 45% of their starting temperature, and then to 300 K in a few ps. VASP, in r²SCAN+rVV10 without spin, then relaxed each glass's atoms and volume at 0 K. Springs kept the hot anions from pairing. So fast a quench leaves more disorder than a real glass has, and the composition may really crystallise or unmix.", "caution": "Some of these results are doubtful; see the notes after them.", "cell": "Number 2 of 6. One cell's values scatter about the glass's.", "atoms_in_the_cell": {"B": 4, "Ca": 15, "N": 10, "O": 46, "Si": 20}, "structure": {"method": "A learned potential's quench, last relaxed in r²SCAN+rVV10 by our DFT code.", "cubic_cell_side_angstrom": 10.671, "positions_angstrom": {"B": [[8.97, 1.23, 10.64], [10.62, 4.57, 0.25], [5.39, 9.2, 3.72], [1.47, 1.27, 8.0]], "Ca": [[9.63, 5.1, 6.23], [5.5, 7.32, 10.36], [1.82, 6.53, 0.14], [0.44, 10.62, 2.33], [5.06, 3.89, 4.8], [10.27, 9.06, 9.17], [4.32, 4.06, 9.21], [3.72, 6.69, 4.26], [7.5, 7.02, 4.54], [0.15, 6.6, 3.17], [4.26, 1.08, 1.38], [2.54, 6.85, 7.52], [8.85, 0.44, 5.94], [2.05, 3.44, 2.61], [8.69, 2.76, 2.98]], "N": [[1.38, 2.27, 8.94], [8.73, 0.03, 9.99], [0.35, 0.26, 4.77], [5.46, 3.37, 0.83], [1.51, 0.2, 7.31], [7.47, 5.15, 7.08], [8.59, 6.72, 2.36], [10.43, 4.47, 9.63], [1.09, 10.44, 10.55], [6.03, 9.48, 9.63]], "O": [[7.37, 4.66, 3.55], [3.77, 2.07, 3.38], [8.06, 4.37, 1.0], [5.05, 1.65, 5.5], [4.62, 8.35, 2.78], [5.5, 6.03, 5.52], [7.01, 3.59, 9.3], [5.14, 1.09, 8.27], [2.66, 10.19, 2.37], [1.37, 8.6, 5.76], [1.93, 8.27, 9.14], [3.57, 10.53, 9.73], [2.22, 2.15, 0.8], [6.84, 8.97, 3.58], [1.73, 2.69, 5.08], [2.3, 4.98, 8.93], [7.88, 1.96, 0.56], [0.21, 2.18, 2.98], [5.03, 8.71, 5.06], [3.04, 5.0, 5.83], [4.05, 4.82, 2.89], [6.09, 5.95, 1.58], [3.05, 10.63, 5.16], [0.8, 4.06, 7.05], [9.68, 7.27, 5.07], [4.47, 9.26, 7.53], [10.52, 7.74, 0.7], [9.66, 2.63, 5.24], [10.21, 1.82, 0.29], [0.45, 4.87, 1.4], [7.94, 8.24, 0.11], [0.25, 6.82, 7.3], [5.1, 6.18, 8.27], [8.1, 0.69, 3.6], [5.12, 10.59, 3.51], [3.93, 5.58, 0.32], [0.74, 5.0, 4.56], [7.46, 2.16, 7.05], [2.18, 7.48, 2.7], [9.09, 9.33, 2.24], [6.52, 10.54, 6.49], [5.42, 3.31, 7.23], [6.84, 10.33, 1.35], [6.7, 7.83, 6.85], [3.23, 8.47, 0.54], [9.68, 9.2, 6.94]], "Si": [[4.87, 10.24, 8.81], [5.9, 1.5, 6.89], [6.98, 3.67, 7.67], [7.69, 10.1, 2.73], [7.04, 3.3, 0.23], [5.73, 9.1, 6.49], [6.14, 6.23, 7.01], [7.57, 5.45, 2.14], [4.83, 4.84, 1.46], [7.38, 9.83, 10.51], [1.05, 3.98, 8.68], [1.11, 1.46, 10.52], [2.38, 9.48, 10.13], [0.31, 1.93, 4.59], [3.12, 8.69, 2.18], [1.56, 10.27, 5.73], [10.51, 8.0, 6.27], [9.05, 7.92, 1.3], [1.65, 4.22, 5.63], [4.11, 0.87, 4.38]]}}, "density": {"method": "The volume that VASP's r²SCAN+rVV10 gave after the learned potential's quench.", "known_error": "It was 4% from the measured density (root mean square) in 45 oxide glasses and dense films.", "g_per_cm3": 2.85}, "thermal_conductivity": {"method": "Calculated by the harmonic theory of Allen and Feldman, in r²SCAN+rVV10 without spin, by our plane-wave PAW DFT code. That relaxed the cell's atoms again at its volume, to 0.003 eV/Å, and found its force constants by perturbation theory, at 500 eV and Γ. They were interpolated to 4×4×4 wavevectors, with the long-ranged forces of the Born charges. A mode's diffusivity sums its couplings to the others by the heat flux, and we gave that sum's delta function a Gaussian's standard deviation of 1.4 meV, which is four spacings of the lower half of the modes. The modes have Bose–Einstein statistics, and the structure is frozen at every temperature. Anharmonicity, the long free paths of sound waves, any electrons' heat and a film's interfaces are left out.", "known_error": "It usually reads low, and it failed its check on films. For about 55 bulk oxide glasses at room temperature, it gave a median 0.8 of the measured value, and 0.65 to 1.1 for eight in ten. About a quarter of those were measured as diffusivities, which we multiplied by our own heat capacities. For 19 oxide and nitride films the median was 0.8 too, but that range was 0.5 to 1.6, and it predicted the changes between one laboratory's films no better than assuming none. In–Zn and In–Ga–Zn oxides read 0.45 to 0.75, and no oxide of Hf or Zr could be checked. Other temperatures are nearly unchecked, and the cold values can be much lower still, as Si₃N₄'s was at 100 K.", "at_300_k_w_per_m_k": 0.862, "along_x_y_and_z_at_300_k_w_per_m_k": [0.75, 0.947, 0.888], "by_temperature_w_per_m_k": {"100 K": 0.455, "150 K": 0.624, "200 K": 0.733, "250 K": 0.808, "300 K": 0.862, "400 K": 0.933, "500 K": 0.976, "600 K": 1.0}}, "dielectric_response": {"method": "Perturbation theory in r²SCAN+rVV10 by our DFT code, on a shifted 2×2×2 mesh, with the ions' part from the harmonic modes at Γ. One soft mode can dominate that part in a cell.", "known_error": "These weren't themselves checked against measurements. In 356 oxide cells both constants were a median 2% above those of a method in VASP, whose static constant erred by about 25% against measured oxides. That one was 1.6 to 1.8 times too high for five of nine films with much La or Zr, and only 0.4 to 0.6 of the four highest measured constants, those of Nb₂O₅, SrTa₂O₆, LaLuO₃ and a bismuth borate.", "electronic_dielectric_constant": 2.9, "static_dielectric_constant": 8.73, "mean_born_charges_e": {"B": 1.93, "Ca": 2.39, "N": -2.08, "O": -1.85, "Si": 3.1}}, "notes_on_the_results": {"caution": ["In this cell, as last relaxed in r²SCAN+rVV10 by our DFT code, boron has only two neighbours within 2 Å at 2 of 4 sites. The learned potential's fast quench often leaves such atoms, which a real glass needn't have. In r²SCAN+rVV10, cells with them typically have a harmonic mode at 1,800 to 2,100 cm⁻¹, which cells without them lack."]}, "run_times": ["r²SCAN+rVV10 relaxation, perturbation theory with a field and Allen–Feldman sums in our DFT code (95 atoms): 348 s on 16 vCPUs (AMD EPYC)."]}